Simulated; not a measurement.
{"formula": "Na2LaSbS4", "space_group": "Imma", "property": "orbital make-up of the electronic states", "method": {"name": "r²SCAN, with Löwdin's projections of the states", "program": "our DFT code", "known_error": "In our tests on 61 crystals, our DFT code and VASP agreed within 0.05 eV on a centre and 1 point on a share nine times in ten, but another choice of orbitals often changes a share by 10 to 60% of itself, and typically moves a centre by 0.1 eV, or by 0.3 for an early metal's d and 0.7 for a metal's p."}, "notes": ["Our DFT code projects the states on free atoms' orbitals, made orthogonal by Löwdin's method, and our own script averages over energy, so counts and shares are approximate.", "A shell's centre is the mean energy of the middle 80% of its filled states, over all its element's atoms, and its marks are the means around their 10% and 90% points. Its count includes its share of the bonds, so a formally empty shell has one too.", "Energies are from the valence-band top, and states are counted down to −12 eV, or −17 for La 5d, Sb 5s, Sb 5p and S 3p. A shell may have gaps between its marks, so its centre is a mean and needn't be a level. Weight in a distant band can pull a mark far out, and the centre too.", "The shares of the highest filled and the lowest empty state are means over any states that are degenerate with them. Those within 0.3 eV can differ, since a flatter band nearby can outweigh that state.", "The rest of the states lies in shells that aren't named, such as most elements' outer s, or in no orbital, as between the atoms. Most metals' empty p shells aren't projected on, so their neighbours' counts and shares take in part of that weight.", "The d shell of La is wide enough to take in part of the neighbours' states, so its weight in the filled states can be too high.", "The f shell of La is empty in the free atom, so its count is mixed in from other states, and its weight in the filled states depends much on the projection.", "r²SCAN puts the empty f levels of La too low, so their share of the lowest empty states can be too high.", "These states are calculated without spin–orbit coupling, which would split Sb 5p.", "The remaining notes are on the crystal's structure and ground state.", "The gap in r²SCAN is typically 20 to 30% too narrow, by our tests."], "structure": {"cell": {"a": 8.036, "b": 8.335, "c": 11.568}, "sites": [["Na", "4a", 0, 0, 0], ["Na", "4c", 0.25, 0.25, 0.25], ["La", "4b", 0, 0, 0.5], ["Sb", "4d", 0.25, 0.25, 0.75], ["S", "8h", 0, 0.0169, 0.7488], ["S", "8i", 0.2462, 0.25, 0.5096]], "relaxed_in": "r²SCAN", "starting_structure": "a calculated one from the Alexandria database"}, "values": {"filled_shells": {"La 5d": {"electrons_per_atom": 1.8, "centre_eV": null, "lower_mark_eV": null, "upper_mark_eV": -1.1}, "La 4f": {"electrons_per_atom": 0.2, "centre_eV": -1.56, "lower_mark_eV": -4.7, "upper_mark_eV": -0.8}, "Sb 5s": {"electrons_per_atom": 1.9, "centre_eV": -7.74, "lower_mark_eV": -12.6, "upper_mark_eV": -0.4}, "Sb 5p": {"electrons_per_atom": 2.2, "centre_eV": null, "lower_mark_eV": null, "upper_mark_eV": -2.8}, "S 3p": {"electrons_per_atom": 4.9, "centre_eV": -2.14, "lower_mark_eV": -4.1, "upper_mark_eV": -1.0}}, "shares_within_0.3_eV_of_the_valence_band_top_percent": {"S 3p": 71, "Sb 5s": 20, "La 5d": 5, "La 4f": 1, "Sb 5p": 1, "the rest": 3}, "shares_within_0.3_eV_of_the_conduction_band_bottom_percent": {"Sb 5p": 56, "S 3p": 16, "La 4f": 4, "La 5d": 1, "the rest": 23}, "shares_of_the_highest_filled_state_percent": {"S 3p": 76, "Sb 5s": 19, "La 4f": 2, "the rest": 2}, "shares_of_the_lowest_empty_state_percent": {"Sb 5p": 57, "S 3p": 9, "La 4f": 3, "the rest": 31}}, "ground_state": {"method": "r²SCAN", "program": "our DFT code", "energy_above_hull_meV_per_atom": 35, "magnetic_order": "none"}, "notes_on_the_results": {"notes": ["Part of La 5d lies far down, among the s bands, which pull its lower mark down to −12.0 eV, and can pull its centre too, which comes out at −3.67 eV, so neither is given as a value.", "Part of Sb 5p lies far down, among the s bands, which pull its lower mark down to −11.7 eV, and can pull its centre too, which comes out at −4.49 eV, so neither is given as a value."]}, "run_times": {"this_property": ["Our DFT code, r²SCAN single point with density of states (16 atoms, 4×4×4 k-mesh, 9×9×9 k-mesh for the density of states): 32 s on 16 vCPUs (Intel Xeon)."]}}